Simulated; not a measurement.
{"formula": "BaAu3GaAl", "space_group": "Cmcm", "property": "relaxed structure and formation energy", "method": {"name": "r²SCAN", "program": "dft", "known_error": "On alloys and other crystals with few anions or none in our tests, it missed measured formation enthalpies by 0.05 eV per atom and volumes by 1.5% on average. Its competing phases and elements may have used any of our builds. Put on one zero, their energies agreed within 0.13 meV per atom in nine of ten, but about one magnetic run in fifty ended in another state."}, "notes": ["A learned potential took the relaxation's first steps, and DFT finished it. No distortion of lower symmetry was looked for, except any that an order of spins or orbitals brings, so the crystal may be unstable against one.", "The values with spin–orbit coupling rest on a further run, with no atom moved. All the others leave it out.", "The hull is built from a list of measured and predicted phases of these elements, in the same method. Most of those were relaxed by a learned potential and then loosely by DFT, which in a few left the potential's cell as it was.", "In our tests the cohesive energies of 22 transition metals missed by 0.4 eV per atom on average, and a compound carries its elements' errors in proportion.", "The states at the Fermi level are averaged over about 0.1 eV.", "A label such as Au1 counts that element's sites, in the structure's order.", "The formation energy is relative to bcc Ba, fcc Au, α-Ga and fcc Al.", "Our list of phases has no other structure of this formula, so none was compared."], "values": {"formation_energy_eV_per_atom": -0.54, "energy_above_hull_meV_per_atom": 112, "cohesive_energy_eV_per_atom": 3.66, "band_gap_eV": 0.0, "states_at_fermi_level_per_eV_per_atom": 0.42, "unenhanced_sommerfeld_coefficient_mJ_per_K2_per_mol_of_atoms": 0.98, "density_g_per_cm3": 9.24, "volume_Å3_per_atom": 24.72, "magnetic_order": "none", "formation_energy_with_spin_orbit_eV_per_atom": -0.55, "band_gap_with_spin_orbit_eV": 0.0, "states_at_fermi_level_with_spin_orbit_per_eV_per_atom": 0.41, "dimensions_of_bonding": 3, "is_polar": false, "nearest_neighbours_Å": {"Au–Al": 2.47, "Au–Ga": 2.5, "Ba–Au": 3.33}, "neighbours": {"Ba": "8 Au (2 at 3.33, 2 at 3.44 and 4 at 3.82 Å), 2 Ga at 3.74 Å and 1 Al at 3.87 Å", "Au1": "1 Al at 2.47 Å, 1 Ga at 2.50 Å (Al–Au–Ga 180°) and 4 Ba (2 at 3.33 and 2 at 3.44 Å)", "Au2": "2 Al at 2.55 Å, 2 Ga at 2.57 Å, 3 Au (1 at 3.01 and 2 at 3.27 Å) and 2 Ba at 3.82 Å [3 more Au at 3.80 to 3.85 Å]", "Ga": "5 Au (1 at 2.50 and 4 at 2.57 Å) and 2 Ba at 3.74 Å", "Al": "5 Au (1 at 2.47 and 4 at 2.55 Å), 2 Al at 3.35 Å, 2 Ga at 3.81 Å and 1 Ba at 3.87 Å"}, "lowest_mixture_of_other_formulas": [{"formula": "BaAu3Al2", "space_group": "Pnma", "share_of_atoms": 0.5, "formation_energy_eV_per_atom": -0.714, "structure_is_by_analogy": true}, {"formula": "BaAu3Ga2", "space_group": "Cmcm", "share_of_atoms": 0.5, "formation_energy_eV_per_atom": -0.591, "structure_is_from": "Alexandria"}], "energy_above_that_mixture_meV_per_atom": 112}, "structure": {"cell": {"a": 6.862, "b": 13.23, "c": 6.534}, "sites": [["Ba", "4c", 0, 0.2351, 0.25], ["Au", "4c", 0, 0.7145, 0.25], ["Au", "8e", 0.2195, 0, 0], ["Ga", "4c", 0, 0.9031, 0.25], ["Al", "4c", 0, 0.5276, 0.25]], "relaxed_in": "r²SCAN", "before_relaxation": {"source": "a calculated one from the Alexandria database", "space_group": "Cmcm", "cell": {"a": 6.908, "b": 13.203, "c": 6.715}, "sites": [["Ba", "4c", 0, 0.2339, 0.25], ["Au", "4c", 0, 0.7141, 0.25], ["Au", "8e", 0.2231, 0, 0], ["Ga", "4c", 0, 0.905, 0.25], ["Al", "4c", 0, 0.5255, 0.25]]}}, "notes_on_the_results": {"notes": ["No lower state came from starting with parallel spins."]}, "run_times": {"relaxation_and_ground_state": ["The learned potential PET-MAD, first guess at the structure, which DFT may not use (12 atoms): 17 s on 4 vCPUs (AMD EPYC).", "r²SCAN single point, 4 runs (12 atoms): from 19 s (120 k-points, light settings) to 32 s (120 k-points, spin-polarised, light settings) on 4 vCPUs (Intel Xeon), summing to 1.8 min.", "r²SCAN single point (12 atoms, 336 k-points): 27 s on 16 vCPUs (Intel Xeon).", "r²SCAN relaxation (12 atoms, 128 k-points, 6 steps): 21 s on 16 vCPUs (Intel Xeon).", "r²SCAN single point with band energies (12 atoms, 144 k-points, bands at 137 k-points): 17 s on 16 vCPUs (Intel Xeon).", "r²SCAN single point with density of states (12 atoms, 90 k-points, 720-point k-mesh for the density of states): 34 s on 16 vCPUs (Intel Xeon).", "r²SCAN+SOC single point with density of states (12 atoms, 90 k-points, 720-point k-mesh for the density of states): 51 s on 16 vCPUs (Intel Xeon).", "Together these used 48 vCPU-minutes."]}}